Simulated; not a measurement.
{"formula": "C14H10N4O6", "space_group": "P2_1/c", "property": "orbital make-up of the electronic states", "method": {"name": "r²SCAN+rVV10, with Löwdin's projections of the states", "program": "our DFT code", "known_error": "In our tests on 61 crystals, our DFT code and VASP agreed within 0.05 eV on a centre and 1 point on a share nine times in ten, but another choice of orbitals often changes a share by 10 to 60% of itself, and typically moves a centre by 0.1 eV, or by 0.3 for an early metal's d and 0.7 for a metal's p."}, "notes": ["Our DFT code projects the states on free atoms' orbitals, made orthogonal by Löwdin's method, and our own script averages over energy, so counts and shares are approximate.", "A shell's centre is the mean energy of the middle 80% of its filled states, over all its element's atoms, and its marks are the means around their 10% and 90% points. Its count includes its share of the bonds, so a formally empty shell has one too.", "Energies are from the valence-band top, and states are counted down to −12 eV. A shell may have gaps between its marks, so its centre is a mean and needn't be a level. Weight in a distant band can pull a mark far out, and the centre too.", "The shares of the highest filled and the lowest empty state are means over any states that are degenerate with them. Those within 0.3 eV can differ, since a flatter band nearby can outweigh that state.", "The rest of the states lies in shells that aren't named, such as most elements' outer s, or in no orbital, as between the atoms."], "caution": "Some of these results are doubtful; see the notes after them.", "values": {"filled_shells": {"C 2p": {"electrons_per_atom": 2.6, "centre_eV": -5.07, "lower_mark_eV": -9.7, "upper_mark_eV": -1.4}, "H 1s": {"electrons_per_atom": 0.6, "centre_eV": -6.46, "lower_mark_eV": -10.5, "upper_mark_eV": -3.4}, "O 2p": {"electrons_per_atom": 4.5, "centre_eV": -3.55, "lower_mark_eV": -8.3, "upper_mark_eV": -1.2}, "N 2p": {"electrons_per_atom": 2.7, "centre_eV": -7.1, "lower_mark_eV": -10.9, "upper_mark_eV": -1.1}}, "shares_within_0.3_eV_of_the_valence_band_top_percent": {"N 2p": 56, "O 2p": 27, "C 2p": 14, "the rest": 2}, "shares_within_0.3_eV_of_the_conduction_band_bottom_percent": {"O 2p": 40, "C 2p": 33, "N 2p": 24, "the rest": 2}, "shares_of_the_highest_filled_state_percent": {"N 2p": 57, "O 2p": 26, "C 2p": 15, "the rest": 2}, "shares_of_the_lowest_empty_state_percent": {"O 2p": 40, "C 2p": 35, "N 2p": 22, "the rest": 2}}, "structure": {"cell": {"a": 4.772, "b": 9.325, "c": 14.889, "beta": 99.83}, "sites": [["C", "4e", 0.0177, 0, 0.2213], ["C", "4e", 0.0787, 0.0159, 0.3884], ["C", "4e", 0.0798, 0.5565, 0.2027], ["C", "4e", 0.1131, 0.536, 0.3659], ["C", "4e", 0.3099, 0.6514, 0.2142], ["C", "4e", 0.3415, 0.6303, 0.3755], ["C", "4e", 0.4423, 0.6887, 0.3013], ["H", "4e", 0.0408, 0.4915, 0.4249], ["H", "4e", 0.1981, 0.5718, 0.7317], ["H", "4e", 0.2866, 0.5202, 0.0505], ["H", "4e", 0.3813, 0.6992, 0.1558], ["H", "4e", 0.3824, 0.2363, 0.6875], ["O", "4e", 0.2868, 0.2283, 0.0239], ["O", "4e", 0.3328, 0.5186, 0.9003], ["O", "4e", 0.3583, 0.6404, 0.5311], ["N", "4e", 0.0691, 0.5188, 0.0424], ["N", "4e", 0.4809, 0.6695, 0.467]], "relaxed_in": "r²SCAN+rVV10", "starting_structure": "a measured one from the Crystallography Open Database"}, "ground_state": {"method": "r²SCAN+rVV10", "program": "our DFT code", "energy_above_hull_meV_per_atom": 412, "magnetic_order": "none"}, "notes_on_the_results": {"notes": ["What a shell has below the lowest energy that is counted, as in the 2s bands of N, O and F, is left out, so its count can be short. That limit may run through a band here, so the marks and centres of H 1s and N 2p may depend on it.", "The remaining notes are on the crystal's structure and ground state.", "Its volume ends 6% smaller than in the measured structure from which it began. The calculation leaves out thermal and zero-point expansion.", "In our tests on crystals of molecules, so narrow a gap in r²SCAN+rVV10 was typically 25 to 40% narrower than HSE06's, which may itself be too narrow."]}, "run_times": {"this_property": ["Our DFT code, r²SCAN+rVV10 single point with density of states (68 atoms, 54 k-points, 288-point k-mesh for the density of states): 86 s on 16 vCPUs (AMD EPYC)."]}}